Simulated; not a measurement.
{"formula": "VMnAl2", "space_group": "F-43m", "property": "magnetic ordering temperature, exchange couplings and magnons", "method": {"name": "r²SCAN linear response, with a classical Monte Carlo", "program": "The DFT code and UppASD 6.0.2"}, "notes": ["The spins are turned slightly, with all the electrons free to relax, and the energy is mapped on E = −Σ J e·e over pairs of unit vectors, so a positive J favours parallel spins.", "In a ferrimagnet the Curie–Weiss temperature describes only the susceptibility far above the transition, and says little about the transition itself.", "The Curie–Weiss temperature is much rougher than an ordering temperature, and can have the wrong sign where couplings compete.", "A coupling's neighbours are the number of such pairs that an atom of its first site has, on average.", "An element's sites are numbered as they come in the structure.", "The remaining notes are on the crystal's structure and ground state.", "r²SCAN can give a metal moments that are too large, or that the real one lacks, and can choose the wrong order."], "caution": "Some of these results are doubtful; see the notes after them.", "structure": {"cell": {"a": 6.058}, "sites": [["V", "4a", 0, 0, 0], ["Mn", "4c", 0.25, 0.25, 0.25], ["Al", "4b", 0.5, 0.5, 0.5], ["Al", "4d", 0.75, 0.75, 0.75]], "relaxed_in": "r²SCAN", "starting_structure": "a calculated one from the Open Quantum Materials Database"}, "values": {"curie_temperature_K": 2140, "mean_field_temperature_K": 3130, "curie_weiss_temperature_K": -4280, "model_keeps_the_order": true, "magnon_bandwidth_meV": 902, "spin_wave_stiffness_meV_Å2": 14500, "exchange_stiffness_pJ_per_m": 27, "mean_spins_with_what_they_induce_μB": {"V": 2.29, "Mn": 2.55}, "chief_couplings": [{"pair": "V–Mn", "distance_Å": 2.62, "neighbours": 4, "spins": "opposed", "J_meV": -181.8}, {"pair": "V–Mn", "distance_Å": 5.02, "neighbours": 12, "spins": "opposed", "J_meV": -18.9}, {"pair": "V–V", "distance_Å": 4.28, "neighbours": 12, "spins": "parallel", "J_meV": 6.6}, {"pair": "Mn–Mn", "distance_Å": 4.28, "neighbours": 12, "spins": "parallel", "J_meV": -24.6}, {"pair": "Mn–Mn", "distance_Å": 6.06, "neighbours": 6, "spins": "parallel", "J_meV": -9.1}]}, "ground_state": {"method": "r²SCAN", "program": "dft", "energy_above_hull_meV_per_atom": 59, "magnetic_order": "ferrimagnetic"}, "notes_on_the_results": {"notes": ["Its ordering temperature is far above any that has been measured, so it is probably much too high.", "In this calculation it is a metal. The moment on Al2 (0.20 μB) counts as induced, and not as a spin. Induced moments are by Hirshfeld's partitioning.", "All of one atom's couplings add up to: V +993, Mn +581 meV. In such a sum each counts as positive where it favours this order. The model fades them out between 12 and 24 Å, and each sum is of the faded ones, though the chief couplings are given whole. In the model, parallel spins lie 939 meV per spin above this order, with the structure held.", "In the model this order is stable against every small turn, so no spiral, canting or other order lies lower.", "The magnons are from linear spin-wave theory without anisotropy. The higher magnons would be broadened by the electrons' spin flips.", "The response is on a k-mesh of 1,728 points, with a smearing of 0.1 eV.", "A metal's distant couplings converge slowly. In our test on 142 metals of up to 16 atoms, by the force theorem, a k-mesh 1.5 times as fine, with the couplings faded out by 36 Å, changed the mean-field temperature by a median 1%. It changed those stiffnesses and magnon speeds that we would give as values by a median 3%, and one in ten by over 14%, and it reversed the order's stability against small turns in 9 of the metals."]}, "run_times": {"this_property": ["r²SCAN single point (4 atoms, 7×7×7 k-mesh, spin-polarised, light settings): 6 s on 4 vCPUs (AMD EPYC).", "r²SCAN single point with exchange couplings (4 atoms, 12×12×12 k-mesh, spin-polarised): 4.6 min on 4 vCPUs (Intel Xeon).", "UppASD, classical Heisenberg Monte Carlo temperature scan with the model's ground state and spin waves (2 spins and 2,142 couplings per cell, supercells of some thousands of spins): 7.2 min on 4 vCPUs (AMD EPYC).", "Together these used 48 vCPU-minutes."]}}